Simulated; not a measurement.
{"formula": "ScFeGe", "space_group": "P4/nmm", "property": "magnetic ground state among collinear orders", "method": {"name": "r²SCAN", "program": "dft", "known_error": "On metals of V to Ni other than oxides and halides in our tests, it told rightly whether a magnet has a net moment or is an antiferromagnet in 82 of 96, made strong magnets' net moments 14% too large on average, and gave moments to 13 of 22 that have no magnetic order. Its competing phases and elements may have used any of our builds. Put on one zero, their energies agreed within 0.13 meV per atom in nine of ten, but about one magnetic run in fifty ended in another state."}, "notes": ["The moments are spins alone, and a site's is that within a sphere whose radius is about 0.4 of its atom's shortest bond.", "r²SCAN puts the magnetic metals Cr, Fe and Co too low in energy beside many of their compounds, so one that has been made can seem unstable, most of all where that element is among its competing phases.", "Plain r²SCAN's moments in the antiferromagnetic metals that we tested were about right where the measured ones are large, but 1 to 2 μB too high where those are about 2 μB or less. Plain r²SCAN also gives moments, small or large, to many metals that have no magnetic order."], "caution": "Some of these results are doubtful; see the notes after them.", "structure": {"origin_choice": 2, "cell": {"a": 3.808, "c": 6.876}, "sites": [["Sc", "2c", 0.25, 0.25, 0.3349], ["Fe", "2a", 0.75, 0.25, 0], ["Ge", "2c", 0.25, 0.25, 0.7507]], "relaxed_in": "r²SCAN", "starting_structure": "a calculated one from the Alexandria database"}, "values": {"magnetic_order": "antiferromagnetic", "kind_of_order_is_decided_in_this_method": false, "net_moment_μB_per_formula_unit": 0.0, "site_moments_μB": {"Sc": [0.08, -0.08, 0.03, -0.03], "Fe": [2.87, -2.87]}, "list_of_orders": [{"order": "the ground state's order (spins opposed in none of the Fe–Fe pairs at 2.69 Å and half at 6.88 Å)", "energy_meV_per_magnetic_atom": -4.3}, {"order": "spins opposed in none of the Fe–Fe pairs at 2.69 Å and all at 6.88 Å", "energy_meV_per_magnetic_atom": -2.1}, {"order": "parallel spins", "energy_meV_per_magnetic_atom": 0}, {"order": "spins opposed in 1/4 of the Fe–Fe pairs at 2.69 Å and none at 6.88 Å", "energy_meV_per_magnetic_atom": 133}, {"order": "spins opposed in all of the Fe–Fe pairs at 2.69 Å and none at 6.88 Å", "energy_meV_per_magnetic_atom": 325}]}, "ground_state": {"method": "r²SCAN", "program": "dft", "energy_above_hull_meV_per_atom": 4}, "notes_on_the_results": {"notes": ["By their coarse meshes of k-points, the list's energies can be several meV off.", "The magnetic order is undecided, since the lowest states are too close to rank with confidence. One of them has a net moment of 2.8 μB per formula unit, and the values are for another. Spins are parallel out to 6.02 Å, and opposed in half of the Fe–Fe pairs at 6.88 Å and in half at 7.38 Å. The spins form (001) layers 6.9 Å apart, two up and two down.", "This is the lowest state found from 16 collinear starts. The list's distances and energies, per Fe, are from rougher runs with fewer k-points, on the structure relaxed from parallel spins. With the full k-points, and relaxed only where that promised a gain, this state lies 3.0 meV per Fe below parallel spins. Relaxing this order promised next to no gain, so its structure is the one to which the parallel start relaxed. The list leaves out further states, from +181 up."]}}